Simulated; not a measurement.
{"formula": "Ag4Te3S8", "space_group": "R-3m", "property": "band gap", "method": {"name": "HSE06, without phonons or spin–orbit coupling, but for the values that name the coupling", "program": "dft", "known_error": "In our tests HSE06 closed several narrow gaps, of up to 0.3 eV, and an optical one of 0.75 eV. A zero can also be false where the real crystal has a lower symmetry."}, "notes": ["The calculation keeps the crystal's symmetry, so it could miss a gap that needs orbitals or charges to order, or atoms to pair.", "The remaining notes are on the crystal's structure and ground state.", "r²SCAN puts Cu's and Ag's filled d levels too high, so such a compound's gap is typically 0.6 to 1.1 eV too narrow, and can close."], "values": {"band_gap_eV": 0.0, "band_gap_with_spin_orbit_eV": 0.0}, "structure": {"cell": {"a": 7.766, "c": 20.049}, "sites": [["Ag", "3a", 0, 0, 0], ["Ag", "3b", 0, 0, 0.5], ["Ag", "6c", 0, 0, 0.3644], ["Te", "9d", 0.5, 0, 0.5], ["S", "6c", 0, 0, 0.2425], ["S", "18h", 0.1569, 0.8431, 0.0881]], "relaxed_in": "r²SCAN", "starting_structure": "a calculated one from the Alexandria database"}, "ground_state": {"method": "r²SCAN", "program": "dft", "energy_above_hull_meV_per_atom": 117, "band_gap_eV": 0.0, "band_gap_with_spin_orbit_eV": 0.0, "magnetic_order": "none"}, "notes_on_the_results": {"notes": ["The valence and conduction bands overlap, by at least 0.04 eV.", "When HSE06 is made self-consistent with spin–orbit coupling, any gap is still under 0.05 eV."]}, "run_times": {"this_property": ["HSE06 single point with band energies (15 atoms, 50 k-points, bands at 2 k-points): 42 s on 16 vCPUs (AMD EPYC).", "HSE06 single point (15 atoms, 50 k-points): 20 s on 16 vCPUs (AMD EPYC).", "HSE06+SOC single point (15 atoms, 50 k-points): 1.9 min on 32 vCPUs (AMD EPYC).", "Together these used 76 vCPU-minutes."]}}